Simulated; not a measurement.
{"formula": "KLi2Tl3I6", "space_group": "C2/m", "property": "relaxed structure and formation energy", "method": {"name": "r²SCAN+rVV10", "program": "our DFT code"}, "notes": ["The values with spin–orbit coupling rest on a further run, with no atom moved. All the others leave it out. In our tests on six compounds, our DFT code and VASP differed by 0.01 eV per atom on average in the coupling's effect on the formation energy.", "The hull is built from a list of measured and predicted phases of these elements, in the same method. Most of those were relaxed by a learned potential and then loosely by DFT, which in a few left the potential's cell as it was.", "Without spin–orbit coupling, which lowers free atoms of Tl, Pb, Bi and Po, the cohesive energy is too high.", "A label such as Tl1 counts that element's sites, in the structure's order.", "The formation energy is relative to bcc K, bcc Li, hcp Tl and solid I₂.", "Our list of phases has no other structure of this formula, so none was compared.", "Without spin–orbit coupling, the gap in r²SCAN+rVV10 of a halide of Tl or Pb is typically about 10% too narrow.", "With spin–orbit coupling a gap in r²SCAN+rVV10 is usually too narrow, so it needn't be nearer the real one than the gap without."], "caution": "Some of these results are doubtful; see the notes after them.", "values": {"formation_energy_eV_per_atom": -1.059, "energy_above_hull_meV_per_atom": 41, "cohesive_energy_eV_per_atom": 2.72, "band_gap_eV": 2.79, "gap_is_direct": false, "least_direct_gap_eV": 2.96, "density_g_per_cm3": 5.36, "volume_Å3_per_atom": 36.85, "magnetic_order": "none", "formation_energy_with_spin_orbit_eV_per_atom": -1.01, "band_gap_with_spin_orbit_eV": 2.5, "least_direct_gap_with_spin_orbit_eV": 2.6, "dimensions_of_bonding": 3, "is_polar": false, "nearest_neighbours_Å": {"Li–I": 2.92, "Tl–I": 3.32, "K–I": 3.37}, "neighbours": {"K": "6 I (4 at 3.37 and 2 at 3.43 Å) [KI₆ octahedron, angles 80 to 100°]", "Li": "6 I at 2.92 to 3.24 Å [LiI₆ octahedron, uneven bonds, angles 86 to 96°]", "Tl1": "6 I (4 at 3.40 and 2 at 3.53 Å) [TlI₆ octahedron, angles 77 to 103°]", "Tl2": "6 I at 3.32 to 3.67 Å [TlI₆ octahedron, uneven bonds, angles 81 to 98°]", "I1": "2 Li at 3.24 Å, 3 Tl (1 at 3.32 and 2 at 3.53 Å) and 1 K at 3.43 Å", "I2": "3 Li (1 at 2.92 and 2 at 3.14 Å) and 3 Tl (2 at 3.51 and 1 at 3.53 Å)", "I3": "1 Li at 2.95 Å, 2 K at 3.37 Å and 3 Tl (2 at 3.40 and 1 at 3.67 Å)"}, "lowest_mixture_of_other_formulas": [{"formula": "TlI", "space_group": "Cmcm", "share_of_atoms": 0.5, "formation_energy_eV_per_atom": -0.724, "structure_is_from": "the Materials Project"}, {"formula": "LiI", "space_group": "Fm-3m", "share_of_atoms": 0.25, "formation_energy_eV_per_atom": -1.365, "structure_is_from": "the Materials Project"}, {"formula": "K2LiI3", "space_group": "Pnma", "share_of_atoms": 0.25, "formation_energy_eV_per_atom": -1.585, "structure_is_from": "Alexandria"}], "energy_above_that_mixture_meV_per_atom": 41}, "structure": {"cell": {"a": 20.519, "b": 4.673, "c": 9.562, "beta": 105.29}, "sites": [["K", "2a", 0, 0, 0], ["Li", "4i", 0.3252, 0, 0.6564], ["Tl", "2c", 0, 0, 0.5], ["Tl", "4i", 0.3405, 0, 0.174], ["I", "4i", 0.1734, 0, 0.1089], ["I", "4i", 0.1776, 0, 0.5649], ["I", "4i", 0.4743, 0, 0.7376]], "relaxed_in": "r²SCAN+rVV10", "before_relaxation": {"source": "a calculated one from the Alexandria database", "space_group": "C2/m", "cell": {"a": 20.806, "b": 4.817, "c": 9.89, "beta": 106.08}, "sites": [["K", "2a", 0, 0, 0], ["Li", "4i", 0.3269, 0, 0.6124], ["Tl", "2c", 0, 0, 0.5], ["Tl", "4i", 0.3373, 0, 0.1606], ["I", "4i", 0.1718, 0, 0.0938], ["I", "4i", 0.1806, 0, 0.5656], ["I", "4i", 0.4722, 0, 0.7326]]}}, "notes_on_the_results": {"notes": ["DFT reaches this structure both by itself and after a learned potential has taken the relaxation's first steps. No distortion of lower symmetry was looked for, except any that an order of spins or orbitals brings, so the crystal may be unstable against one.", "The crystal's relaxation moved far from the starting structure.", "Through its 6 I, Li shares edges with 4 Li and 6 Tl, and corners with 6 Tl. Through its 6 I, Tl1 shares edges with 4 Li and 6 Tl, and corners with 2 Li. Through its 6 I, Tl2 shares edges with 4 Li and 6 Tl, and corners with 5 Li. That count leaves out K.", "No moments survive from a start with parallel spins.", "The band gap is indirect, from the zone-boundary point k = (1, 0, −0.5) to the zone-boundary point k = (0.5, 0.5, 0). The least direct gap lies at the zone-boundary point k = (1, 0, −0.5). Here k is in the reciprocal axes of the conventional cell."], "on_the_method": {"known_error": "On compounds with a large volume per atom in our tests, it missed measured formation enthalpies by 0.06 eV per atom and volumes by 1.7% on average. Its competing phases and elements may have used any of our builds. Put on one zero, their energies agreed within 0.13 meV per atom in nine of ten, but about one magnetic run in fifty ended in another state."}}, "run_times": {"relaxation_and_ground_state": ["The learned potential PET-MAD, first guess at the structure, which DFT may not use (12 atoms): 12 s on 4 vCPUs (AMD EPYC).", "Our DFT code, r²SCAN+rVV10 single point, 3 runs (12 atoms): from 9 s (15 k-points) to 21 s (24 k-points, spin-polarised) on 4 vCPUs (Intel Xeon), summing to 50 s.", "Our DFT code, r²SCAN+rVV10 relaxation, 3 runs (12 atoms): from 8 s (96 k-points, 2 steps) to 12 s (24 k-points, 7 steps) on 16 vCPUs (Intel Xeon), summing to 30 s.", "Our DFT code, r²SCAN+rVV10 single point with band energies, 2 runs (12 atoms, 24 k-points): 12 s (bands at 56 k-points) and 15 s (bands at 75 k-points) on 16 vCPUs (Intel Xeon).", "Our DFT code, r²SCAN+rVV10+SOC single point with band energies, 2 runs (12 atoms, 15 k-points): 12 s (bands at 11 k-points) and 20 s (with a search for the band edges over many further k-points) on 16 vCPUs (Intel Xeon).", "Together these used 28 vCPU-minutes."]}}